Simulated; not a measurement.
{"film": "Ni", "face": "Ni(111)", "precursor": "Ni(EtCp)2", "co_reactants": ["CH3OH"], "abbreviations": {"EtCpH": "1-ethylcyclopentadiene, C7H10", "EtCp": "ethylcyclopentadienyl, C7H9"}, "about": "A calculated cycle of thermal atomic layer deposition (ALD), in growth on one face of the film itself, so it says nothing of nucleation on another material. Its values are calculated, and use a measurement only where they say so. The precursor and the process may never have been tried, and volatility wasn't calculated. * marks an adsorbed species, (g) a gas and (s) a solid. Formulas show which atoms are joined, and no multiple bonds.", "caveat": "In rev-vdW-DF2's tests of this slab with Cl, CO and an adatom, a finer k-mesh than the energies' moved an energy of adsorption by up to 0.01 eV (0.8%), a wider cell (where the site was the same) by 0.007 eV (0.4%), and more held layers by 0.01 eV (0.6%), where the percentages are of those energies' mean size. r²SCAN+rVV10 makes the clean slab a stronger magnet than rev-vdW-DF2 does (0.81 μB an atom against 0.65), and can stand apart on it: counted from CH₄ and H₂, it puts a C atom 0.48 eV higher, against at most 0.13 on the pure metals without spin.", "series": ["Thermal ALD on Ni(111) with CH3OH, in which the metal's precursor changes", "Thermal ALD on Ni(111) from Ni(EtCp)2, in which the co-reactant changes", "Thermal ALD from Ni(EtCp)2 and CH3OH, in which the film or its face changes"], "conditions": "Ni(EtCp)2 at 10 Pa for 2 s, then CH3OH at 100 Pa for 10 s, each followed by 5 s in vacuum.", "method": {"slab": "The slab was cut from the crystal at rev-vdW-DF2's lattice (a = 3.497 Å), and is 6.1 Å thick, with its lowest 50% of atoms held. It's a magnet in rev-vdW-DF2, with up to 0.7 μB on an atom, and the learned potentials that proposed its structures take no spin.", "dft": "Plane-wave PAW DFT in our DFT code. Each adsorbed fragment and each step was calculated alone on a slab about 11 to 14 Å wide. Learned potentials proposed poses and paths, and rev-vdW-DF2 gave the structures and the adsorbates' harmonic vibrations. r²SCAN+rVV10, optB88-vdW and RPBE are single points on those. optB88-vdW is close kin to rev-vdW-DF2, so their agreement shows little. RPBE has no dispersion, and can leave a molecule unbound on those structures, which acts as a false barrier to its landing, so its kinetics means little for bulky precursors.", "network": "The steps were listed by rule: the loss of each ligand, the scissions of small fragments, chosen transfers of H and of ligands, and the ways to volatile products. A step outside that list may be faster. A metal complex or silane that any of our cycles doses is taken only in the pose in which it lands, even where a step makes it on the face. Some have a form that is lower by 0.2 to about 2 eV, so such a step can be far too slow. A larger ligand breaks down only by the one or two routes that a rough search with the learned potential PET-MAD found easiest, and takes H in one order. That choice matters: for one Ru precursor, adding other cycles' carbon fragments cut the growth 7 to 600 times, and the precursor's own deposition thousands of times.", "rates": "Harmonic transition-state theory, on the adsorbates' own modes less a saddle's lowest, with those under 50 cm⁻¹ raised to that, and ideal gases with their full entropy. There's no tunnelling, and equivalent paths count once. Diffusion and a molecule's landing in its adsorbed state are assumed to have no barrier. An atom joins or leaves a solid, with no barrier, as a bare adatom. On a flat face a lone one usually lies well above the solid, so the last ligand may leave more easily at a real step or island. A metal atom can also do so with one of the face's O, as at a kink, and in a further run with one halogen. Either can give etching, which may or may not be real. Where DFT's layers of a compound film's own elements, or of Al or Zn, gather into islands, atoms also pass straight between those and the solids, which can speed etching as well as growth, though a step's values are a lone adatom's. Other atoms first have to leave theirs.", "simulation": "Our own mean-field rate equations, with 15 sites a nm² and nothing fitted to measurements, ran from the clean face for up to 100 cycles. Residues can go on building up for thousands, so even a growth that isn't marked as still changing may later fall, or stop. By-products never return, one with a metal, Si or B but no C or H leaves no faster than its vapour pressure in that functional allows (where it isn't also a reactant, and the calculated solids and 100 Pa of O2 can make it up; RPBE's is often many powers of ten above the others', and can give false etching), and the face keeps its structure. In a cycle, residues stay on top and block the face, and a solid that their chemical potentials favour is only noted. The precursor was also run by itself, on the steps that all its cycles on this face share, and once more with its metal's carbides, nitrides, oxides and phosphides free to grow and one atomic layer of the film within reach. Any carbon of its own can also become graphite, with no barrier, in a third such run, and in no other. In those three its own O, and its N except on a nitride, are crowded as its other fragments are. No other solid has a surface of its own, so the model can miss the growth of an oxide that ends a real window. The cycles ended sooner only where they repeated exactly, or were very slow to integrate. Any others are marked as still changing if their deposit varied by over 5% plus 0.005 atoms a nm² in the last 30, unless they swing. A swing's mean can depend on the time steps. Bare foreign adatoms that are under 1e-20 a site name no solid, unless the face also holds islands of them, or bare carbon chains.", "crowding": "A fragment's binding weakens as in DFT's layers of it, or of one with the same two or more atoms other than H, and steeply beyond the densest, which a small cell can make too sharp for a large ligand. Any other, and NH3, is raised by the layer's spreading pressure times its van der Waals footprint, and if it's volatile by at most its binding. Any attraction in DFT's layers is left out, unless single atoms gather into islands. A gas with a calculated vapour pressure counts as volatile above 1e-4 Pa, a sharp switch that can itself start or stop the growth. Only this cycle's own layers lend their curves, so another cycle on this face may crowd the same fragment differently. A molecule that may lie on top of the layer takes almost no room, so one that evaporates slowly can pile up past a layer. A metal complex's saddle is raised as its reactants are, and any other by the mean of its two sides. There are no hydrogen bonds between unlike species, so NH3 and H2O are hindered too much. In 5678 of our rev-vdW-DF2 calculations of a fragment or a saddle in a layer of another, made after this rule was chosen, the mean rise was 0.52 eV, and 0.80 eV by this rule, whose mean error was 0.50 eV (77% of the rises' mean size). 40% of those layers were of O, CO, Cl or F, and 75% on pure metals. A full layer can jam, since a step's products need their whole size in it, which can give a false lack of growth. Growth can be very sensitive to those sizes: making one residue 7% smaller cut one cycle's a hundredfold, and giving fragments that differ only in H their own sizes, in place of one, moved some onsets by over 200 K, in several functionals alike. The model also assumes that H crowds only H, that bare metal atoms crowd only each other, that a co-reactant's own O, N, halogen, Si, B, Al or Zn species crowd only each other (but for O beside a halide or oxide precursor), and that all the rest crowd each other. In DFT's layers those groups do crowd each other. The assumption stands in for a real layer's defects and for reactions on top of it, so the groups' amounts can add up to more than a real face holds. One further run has a single group. Where a layer was calculated in two cells, and its lone fragment binds more strongly in the wider one than in the narrower, that gain is left out, as is any smaller repulsion."}, "checks_against_measurements": ["This model missed our pass mark against published processes (70% of each outcome right, and temperatures within 50 K, better than guessing their median and 75% in order). So did an earlier version, whose cases guided its changes. It ran at its own doses, on flat faces, and is fitted to no case, but wasn't built blind to any. Growth counted, self-limited or not, at any temperature that the paper tried, unless one foreign solid stayed favoured. The figures are rev-vdW-DF2's. Its new cases are too few for a pass. Of 6 processes that grew the metal, it grew it in 3, but all of those are just old cases with one more dose. In 6 that grew an oxide or a nitride, it grew no metal, but nothing else either. For 7 precursors, its temperatures of decomposition were a mean 219 K from the published ones (42% of the absolute temperature; +162 K with its sign), or 120 K (23%; +40 K) if their carbon can become graphite, against 85 K for guessing their median. Many of the published ones are only upper bounds, and one is disputed. On the old cases, which are no test of the changes, it grew the metal in 19 of the 24 that did (RPBE in 4, and rev-vdW-DF2 in 2 if every adsorbate crowds every other), and wrongly in 3 of the 11 that didn't. It was off by 78 K (16%; +58 K) in 18 lowest reported temperatures of growth, against 47 K for guessing, and by 267 K (50%; +255 K) in 8 of decomposition, or 126 K (24%; +37 K) with graphite, against 86 K. Temperatures outside 50 to 650 °C count as those ends, and without graphite 9 of the 15 precursors didn't decompose below 650 °C. Most of the processes that grew the metal burn the ligands of Ru, Rh or Ir, and none confirms the model's growth from a chloride, or of a silicide or an aluminide.", "The model also missed our pass mark on published processes for Co, Cu, Ni, Pt, W and four nitrides, with no silicide or aluminide among them. They were listed beforehand, but the model was then changed after runs on closely related cycles, and a few weren't calculated. In rev-vdW-DF2 it grew the metal in 13 of 15 that did (7 if every adsorbate crowds every other, and 4 in RPBE), though two of those were only a Cu precursor's own decomposition. The count stayed at 13 until more of nitrogen's steps were added, which made it 14, but that came after these results had been seen, so the gain is no test. It grew the metal in just 2 of 12 more that had been set aside as poorer tests. It grew a conducting nitride in 2 of 10 that did, and only from 450 °C. Of 28 that gave an oxide, another nitride or nothing, it wrongly grew the conductor in 11 (4 with that crowding), and nothing in 14. With O₂ or O₃ as the only co-reactant, all 12 processes of Co, Cu, Ni and W really gave oxides, but it gave the metal in 7. It was off by a mean 122 K (23% of the absolute temperature; +89 K with its sign) in 11 lowest reported temperatures of growth, most of all on the nitrides, against 79 K for guessing their median. In 11 temperatures of decomposition, many only bounds and none on Cu or Ni, it was off by 264 K (51%; +264 K), or 135 K (26%; +84 K) with graphite, against 66 K. Those figures count as 650 °C the 2 that didn't grow below that, and the 7 that didn't decompose (1 with graphite).", "Against the tabulated enthalpies of 26 whole reactions of 12 precursors (halides, carbonyls and RuO₄), for each molecule of precursor, the mean absolute error was 1.57 eV (47% of the mean size) in rev-vdW-DF2, 1.59 (47%) in r²SCAN+rVV10, 1.94 (57%) in optB88-vdW and 1.76 (52%) in RPBE. Every one was too far uphill in every method, so the methods' spread doesn't show this error. VASP repeated three of them in all but RPBE, and was a further 0.05 to 0.36 eV uphill (2% to 13% of the error). In rev-vdW-DF2, 93 differences between them of over 0.3 eV (5.1 on average) were 15% off, and 95% had the right sign. So rev-vdW-DF2 missed our pass mark (0.5 eV and 15%). For 3 that burn two precursors' ligands, the mean absolute error was 5.53 eV (8.9% of the mean size) in rev-vdW-DF2, 4.46 (7.1%) in r²SCAN+rVV10, 5.67 (9.1%) in optB88-vdW and 4.88 (7.8%) in RPBE. So rev-vdW-DF2 missed our pass mark (the same).", "Against 15 barriers of small molecules on Ru, Rh, Ir and NiAl, derived from measurements (three are those of functionals that match molecular beams, one of them RPBE), the mean absolute error was 0.41 eV (46% of the mean size) in rev-vdW-DF2, 0.50 (55%) in r²SCAN+rVV10, 0.35 (39%) in optB88-vdW and 0.16 (18%) in RPBE. On average rev-vdW-DF2 put the 7 from the gas 0.56 eV (77%) too low, the 5 splittings on the surface 0.29 eV (31%) too low and the 3 recombinations 0.28 eV (22%) too high. In rev-vdW-DF2, 29 differences between them of over 0.2 eV (0.87 on average) were 58% off, and 86% had the right sign. So rev-vdW-DF2 missed our pass mark (0.2 eV and 25%, with differences under 50% off and 85% right in sign). RPBE met it. Trends between faces are barely tested. No measured case had a halogen, a precursor or a large ligand, or was on Mo or a silicide.", "Against 9 binding energies of H, O and small molecules on Ru, Rh and Ir, derived from measurements, the mean absolute error was 0.33 eV (29% of the mean size) in rev-vdW-DF2, 0.49 (43%) in r²SCAN+rVV10, 0.33 (29%) in optB88-vdW and 0.29 (25%) in RPBE. In rev-vdW-DF2, all of them were too strong. RPBE's error is mostly that of NH₃ and two alkanes, which it binds too weakly or not at all. In rev-vdW-DF2, 7 differences between them of over 0.2 eV (0.61 on average) were 25% off, and 100% had the right sign. So rev-vdW-DF2 missed our pass mark (0.2 eV and 25%, with differences under 50% off and 85% right in sign). Trends between faces are barely tested. No measured case had a halogen, a precursor or a large ligand, or was on Mo or a compound."], "this_network": {"fragments": 62, "steps": {"with a saddle": 86, "with an estimated top": 3}, "layers": 11}, "how_steps_are_given": "Each functional's list is the reaction energy and the barrier (electronic, in eV), and log10 of the rate constant per second at 200, 300 and 400 °C. All are for the bare face, and count from reactants that lie apart, so crowding changes them. A rate is the constant times each reactant's coverage, and a landing's is for one site at its dose's pressure. The bonds and the prefactor are rev-vdW-DF2's, and the prefactor goes with the electronic barrier at 300 °C. The lists of fastest steps rank only scissions, chosen transfers and desorption, and not additions or most other reverse steps, which may be faster.", "cycle": {"simulation": "rev-vdW-DF2's at 650 °C", "outcome": "self-limited growth, with solid C favoured", "its mean cycle's balance for each Ni atom, to two figures, without traces but with side reactions, which an endless supply of gas can make huge": "Ni(EtCp)2(g) + 62 CH3OH(g) → Ni(s) + 36 HCHO(g) + 6.9 C2H2(g) + 26 CO(g) + 90 H2(g)", "route": "One closed route along that cycle's net flows, for one unit of Ni. Others run beside it, so its net reaction needn't be the balance.", "net": {"reaction": "Ni(EtCp)2(g) + 2 CH3OH(g) → Ni(s) + 2 HCHO(g) + 7 C2H2(g) + 4 H2(g)", "electronic energy, and free energy at 200, 300 and 400 °C with each gas at 1 bar, in eV": {"rev-vdW-DF2": [18.73, 10.02, 8.54, 7.04], "r²SCAN+rVV10": [20.41, 11.69, 10.21, 8.71], "optB88-vdW": [18.18, 9.46, 7.98, 6.49], "RPBE": [16.91, 8.19, 6.71, 5.22]}, "agreement": "The functionals agree on the sign at 300 °C, where they differ by up to 3.50 eV, or 42% of its mean size.", "by_other_methods": {"about": "Enthalpy at 298 K, partly from measurement. The gases and the solid's free atoms are in each method, in Gaussians, with rev-vdW-DF2's vibrations. The atoms condense by their elements' measured enthalpies of sublimation (CRC Handbook, 2000), and a compound forms from its elements in rev-vdW-DF2. It has no spin–orbit coupling, whose lowering of a heavy atom would put deposition further downhill. No rate or simulation uses it. Against the tabulated enthalpies of 12 reductions of gaseous halides and oxides by H₂, the mean absolute error was 0.46 eV (20% of the mean size) in ωB97M-V, 0.55 (23%) in ωB97M(2) and 0.35 (15%) in CCSD(T). So ωB97M-V missed our pass mark (0.5 eV and 15%). On the 26 reactions by which the slabs' methods were checked, the mean absolute error was 0.72 eV (21% of the mean size) in ωB97M-V, 0.85 (25%) in ωB97M(2) and 0.32 (9.4%) in CCSD(T). On the 3 that burn ligands, the mean absolute error was 1.68 eV (2.7% of the mean size) in ωB97M-V, 1.68 (2.7%) in ωB97M(2) and 0.32 (2.1%) in CCSD(T) (on the 1 that gave a value). No scored case had Rh or Ir. The double hybrid ωB97M(2) can break down on Ni and Co complexes: it gives 4.0 eV for Ni(CO)4 → Ni + 4 CO, over twice CCSD(T)'s 1.9. No scored case had Co.", "enthalpy_at_25_°C_eV": {"ωB97M-V": 16.93, "ωB97M(2)": 17.64}}}, "doses": [{"dose": "Ni(EtCp)2", "sum": "Ni(EtCp)2(g) + C2* → Ni(s) + 2 CCHCCHC* + 3 C2H2(g) + 4 H2(g)", "steps": [{"step": "Ni(EtCp)2(g) → Ni(EtCp)2*", "rev-vdW-DF2": [-2.01, 0.0, 3.7, 3.7, 3.6], "r²SCAN+rVV10": [-1.93, 0.0, 3.7, 3.7, 3.6], "optB88-vdW": [-2.01, 0.0, 3.7, 3.7, 3.6], "RPBE": [0.13, 0.13, -4.0, -3.6, -3.4]}, {"step": "Ni(EtCp)2* → Ni(cyclo[C(CHCH3)CHCHCHCH])(EtCp)* + H*", "rev-vdW-DF2": [-1.76, 0.45, 9.6, 10.2, 10.7], "r²SCAN+rVV10": [-1.85, 0.47, 9.5, 10.1, 10.6], "optB88-vdW": [-1.5, 0.59, 8.2, 9.1, 9.7], "RPBE": [-0.08, 0.79, 6.1, 7.3, 8.2], "bonds_at_the_saddle": "C–H 1.46 Å", "log10_prefactor": 14.2}, {"step": "Ni(cyclo[C(CHCH3)CHCHCHCH])(EtCp)* → Ni(EtCp)* + cyclo[C(CHCH3)CHCHCHCH]*", "rev-vdW-DF2": [-0.31, 8.8, 9.6, 10.2], "r²SCAN+rVV10": [-0.16, 0.47, 7.8, 8.8, 9.5], "optB88-vdW": [-0.51, 0.21, 10.7, 11.1, 11.5], "RPBE": [-1.31, 0.09, 11.9, 12.1, 12.3], "bonds_at_the_saddle": "Ni–C 2.59 Å", "log10_prefactor": 13.0}, {"step": "Ni(EtCp)* → Ni(cyclo[C(CHCH3)CHCHCHCH])* + H*", "rev-vdW-DF2": [-0.07, 0.76, 5.9, 7.1, 7.9], "r²SCAN+rVV10": [0.04, 0.82, 5.2, 6.5, 7.4], "optB88-vdW": [0.12, 0.84, 5.0, 6.4, 7.3], "RPBE": [0.92, 1.08, 2.5, 4.2, 5.5], "bonds_at_the_saddle": "C–H 1.53 Å", "log10_prefactor": 13.8}, {"step": "Ni(cyclo[C(CHCH3)CHCHCHCH])* → Ni* + cyclo[C(CHCH3)CHCHCHCH]*", "rev-vdW-DF2": [0.03, 0.34, 8.7, 9.3, 9.8], "r²SCAN+rVV10": [0.03, 0.29, 9.2, 9.8, 10.2], "optB88-vdW": [-0.01, 0.32, 9.0, 9.6, 10.0], "RPBE": [-0.04, 0.39, 8.2, 8.9, 9.4], "bonds_at_the_saddle": "Ni–C 2.59 Å", "log10_prefactor": 12.3}, {"step": "cyclo[C(CHCH3)CHCHCHCH]* → cyclo[C(CHCH2)CHCHCHCH]* + H*", "times": "2", "rev-vdW-DF2": [-0.19, 0.54, 8.6, 9.3, 9.9], "r²SCAN+rVV10": [0.45, 9.5, 10.1, 10.6], "optB88-vdW": [-0.06, 0.68, 7.0, 8.1, 8.8], "RPBE": [0.11, 0.76, 6.2, 7.4, 8.2], "bonds_at_the_saddle": "C–H 1.42 Å", "log10_prefactor": 14.1}, {"step": "cyclo[C(CHCH2)CHCHCHCH]* → cyclo[C(CHCH)CHCHCHCH]* + H*", "times": "2", "rev-vdW-DF2": [-0.01, 0.61, 7.6, 8.6, 9.3], "r²SCAN+rVV10": [-0.03, 0.65, 7.2, 8.2, 8.9], "optB88-vdW": [0.05, 0.68, 6.9, 8.0, 8.7], "RPBE": [0.09, 0.71, 6.6, 7.7, 8.5], "bonds_at_the_saddle": "C–H 1.73 Å", "log10_prefactor": 14.0}, {"step": "cyclo[C(CHCH)CHCHCHCH]* → cyclo[C(CHC)CHCHCHCH]* + H*", "times": "2", "rev-vdW-DF2": [-0.04, 0.58, 8.1, 9.0, 9.6], "r²SCAN+rVV10": [0.05, 0.62, 7.6, 8.6, 9.3], "optB88-vdW": [-0.01, 0.61, 7.7, 8.7, 9.4], "RPBE": [0.02, 0.64, 7.4, 8.4, 9.2], "bonds_at_the_saddle": "C–H 1.77 Å", "log10_prefactor": 14.1}, {"step": "cyclo[C(CHC)CHCHCHCH]* → CHCHCHCHCCHC*", "times": "2", "rev-vdW-DF2": [0.61, 0.86, 4.5, 6.0, 7.1], "r²SCAN+rVV10": [0.55, 0.95, 3.5, 5.2, 6.4], "optB88-vdW": [0.67, 0.94, 3.7, 5.4, 6.5], "RPBE": [0.71, 0.96, 3.5, 5.2, 6.4], "bonds_at_the_saddle": "C–C 2.02 Å", "log10_prefactor": 13.6}, {"step": "CHCHCHCHCCHC* → CCHCHCHCCHC* + H*", "times": "2", "rev-vdW-DF2": [-0.1, 0.5, 8.9, 9.7, 10.3], "r²SCAN+rVV10": [-0.09, 0.49, 8.9, 9.7, 10.3], "optB88-vdW": [-0.1, 0.52, 8.6, 9.5, 10.1], "RPBE": [-0.09, 0.53, 8.5, 9.4, 10.0], "bonds_at_the_saddle": "C–H 1.70 Å", "log10_prefactor": 14.1}, {"step": "CCHCHCHCCHC* → CCHCHCHC* + CHC*", "times": "2", "rev-vdW-DF2": [-0.25, 0.89, 4.8, 6.4, 7.5], "r²SCAN+rVV10": [-0.1, 1.02, 3.4, 5.2, 6.5], "optB88-vdW": [-0.3, 0.86, 5.1, 6.7, 7.7], "RPBE": [-0.55, 0.64, 7.4, 8.5, 9.3], "bonds_at_the_saddle": "C–C 1.98 Å", "log10_prefactor": 14.2}, {"step": "CCHCHCHC* → CCHCCHC* + H*", "times": "2", "rev-vdW-DF2": [0.67, 1.23, 1.3, 3.4, 4.8], "r²SCAN+rVV10": [0.57, 1.12, 2.5, 4.3, 5.6], "optB88-vdW": [0.84, 1.42, -0.7, 1.6, 3.3], "RPBE": [1.11, 1.68, -3.4, -0.6, 1.4], "bonds_at_the_saddle": "C–H 1.69 Å", "log10_prefactor": 14.2}, {"step": "C2* + H* → CHC*", "rev-vdW-DF2": [-0.51, 0.79, 5.5, 6.9, 7.9], "r²SCAN+rVV10": [-0.42, 0.86, 4.7, 6.3, 7.4], "optB88-vdW": [-0.53, 0.82, 5.1, 6.6, 7.6], "RPBE": [-0.57, 0.78, 5.6, 7.0, 7.9], "bonds_at_the_saddle": "C–H 1.46 Å", "log10_prefactor": 13.8}, {"step": "CHC* + H* → C2H2*", "times": "3", "rev-vdW-DF2": [-0.31, 0.82, 5.1, 6.6, 7.7], "r²SCAN+rVV10": [-0.29, 0.84, 4.9, 6.5, 7.6], "optB88-vdW": [-0.34, 0.83, 4.9, 6.5, 7.6], "RPBE": [-0.39, 0.85, 4.8, 6.3, 7.5], "bonds_at_the_saddle": "C–H 1.77 Å", "log10_prefactor": 13.8}, {"step": "C2H2* → C2H2(g)", "times": "3", "rev-vdW-DF2": [2.83, 2.83, -12.8, -7.6, -4.0], "r²SCAN+rVV10": [2.99, 2.99, -14.6, -9.1, -5.3], "optB88-vdW": [2.65, 2.65, -10.9, -6.1, -2.7], "RPBE": [1.99, 1.99, -3.9, -0.3, 2.2], "log10_prefactor": 17.2}, {"step": "2 H* → H2*, with no saddle by assumption", "times": "4", "note": "Many starts of H2* fell apart as they relaxed on the learned potential PET-MAD, so the simulation lets it split and rejoin with no saddle, beside any path that has one. DFT didn't test that.", "reaction_energy_eV": {"rev-vdW-DF2": 0.82, "r²SCAN+rVV10": 0.85, "optB88-vdW": 0.79, "RPBE": 0.76}}, {"step": "H2* → H2(g)", "times": "4", "rev-vdW-DF2": [0.26, 0.26, 11.8, 12.2, 12.4], "r²SCAN+rVV10": [0.35, 0.35, 10.9, 11.4, 11.7], "optB88-vdW": [0.2, 0.2, 12.5, 12.7, 12.9], "RPBE": [0.0, 0.0, 13.0, 13.1, 13.1], "log10_prefactor": 14.4}, {"step": "Ni* → Ni(s)", "reaction_energy_eV": {"rev-vdW-DF2": -1.17, "r²SCAN+rVV10": -1.26, "optB88-vdW": -1.11, "RPBE": -1.05}}]}, {"dose": "CH3OH", "sum": "2 CCHCCHC* + 2 CH3OH(g) → 2 HCHO(g) + 4 C2H2(g) + C2*", "steps": [{"step": "CCHCCHC* → CCHC* + CHC*", "times": "2", "rev-vdW-DF2": [0.48, 1.47, -1.6, 1.1, 3.0], "r²SCAN+rVV10": [0.52, 1.54, -2.3, 0.5, 2.5], "optB88-vdW": [0.52, 1.48, -1.6, 1.1, 2.9], "RPBE": [0.51, 1.53, -2.2, 0.6, 2.6], "bonds_at_the_saddle": "C–C 2.15 Å", "log10_prefactor": 14.0}, {"step": "CH3OH(g) → CH3OH*", "times": "2", "rev-vdW-DF2": [-0.58, 0.0, 5.2, 5.1, 5.1], "r²SCAN+rVV10": [-0.75, 0.0, 5.2, 5.1, 5.1], "optB88-vdW": [-0.63, 0.0, 5.2, 5.1, 5.1], "RPBE": [0.0, 0.0, 1.6, 1.8, 2.0]}, {"step": "CCHC* → CHC* + C*", "times": "2", "rev-vdW-DF2": [0.23, 1.26, 0.3, 2.6, 4.2], "r²SCAN+rVV10": [0.21, 1.19, 1.1, 3.3, 4.8], "optB88-vdW": [0.25, 1.28, 0.1, 2.5, 4.1], "RPBE": [0.34, 1.33, -0.3, 2.1, 3.8], "bonds_at_the_saddle": "C–C 2.03 Å", "log10_prefactor": 13.8}, {"step": "CH3OH* → CH3O* + H*", "times": "2", "rev-vdW-DF2": [-0.59, 0.9, 5.5, 6.9, 7.8], "r²SCAN+rVV10": [-0.82, 0.88, 5.8, 7.1, 8.0], "optB88-vdW": [-0.56, 0.95, 5.0, 6.4, 7.4], "RPBE": [-0.31, 1.06, 3.8, 5.4, 6.6], "bonds_at_the_saddle": "O–H 1.31 Å", "log10_prefactor": 14.8}, {"step": "CH3O* → HCHO* + H*", "times": "2", "rev-vdW-DF2": [0.24, 0.88, 5.1, 6.4, 7.4], "r²SCAN+rVV10": [0.39, 1.0, 3.9, 5.5, 6.6], "optB88-vdW": [0.31, 0.97, 4.1, 5.7, 6.8], "RPBE": [0.39, 1.0, 3.8, 5.4, 6.5], "bonds_at_the_saddle": "C–H 1.52 Å", "log10_prefactor": 14.2}, {"step": "HCHO* → HCHO(g)", "times": "2", "rev-vdW-DF2": [1.02, 1.02, 7.0, 8.7, 9.9], "r²SCAN+rVV10": [1.3, 1.3, 4.0, 6.2, 7.8], "optB88-vdW": [1.02, 1.02, 7.0, 8.7, 9.9], "RPBE": [0.23, 0.23, 13.0, 13.1, 13.1], "log10_prefactor": 17.7}, {"step": "CHC* + H* → C2H2*", "times": "4", "values": "as above"}, {"step": "C2H2* → C2H2(g)", "times": "4", "values": "as above"}, {"step": "2 C* → C2*", "rev-vdW-DF2": [-0.36, 1.11, 1.7, 3.7, 5.2], "r²SCAN+rVV10": [-0.66, 1.13, 1.5, 3.5, 5.0], "optB88-vdW": [-0.37, 1.12, 1.6, 3.6, 5.1], "RPBE": [-0.51, 1.05, 2.4, 4.3, 5.6], "bonds_at_the_saddle": "C–C 2.00 Å", "log10_prefactor": 13.5}]}]}, "competing_reactions": {"fastest_steps_of_each_reactant_and_ligand": {"Ni(EtCp)2*": [{"step": "Ni(EtCp)2* → Ni(cyclo[C(CHCH3)CHCHCHCH])(EtCp)* + H*", "values": "as above"}, {"step": "Ni(EtCp)2* + H* → Ni(EtCp)* + EtCpH*", "note": "Its top isn't a converged saddle, but is held where a learned potential's was.", "rev-vdW-DF2": [-1.13, 9.0, 9.7, 10.2], "r²SCAN+rVV10": [-1.09, 0.27, 10.2, 10.7, 11.0], "optB88-vdW": [-1.18, 0.39, 8.9, 9.6, 10.1], "RPBE": [-0.79, 0.63, 6.4, 7.5, 8.3], "log10_prefactor": 13.1}, {"step": "Ni(EtCp)2* → Ni(EtCp)* + (EtCp)*", "note": "Its top isn't a converged saddle, but is held where a learned potential's was.", "rev-vdW-DF2": [-1.78, 0.51, 7.3, 8.1, 8.7], "r²SCAN+rVV10": [-1.74, 0.47, 7.8, 8.5, 9.0], "optB88-vdW": [-1.75, 0.6, 6.3, 7.3, 8.0], "RPBE": [-1.42, 1.02, 1.9, 3.7, 4.9], "log10_prefactor": 12.6}, {"step": "Ni(EtCp)2* → Ni(EtCp)2(g)", "rev-vdW-DF2": [2.01, 2.01, -2.1, 1.6, 4.1], "r²SCAN+rVV10": [1.93, 1.93, -1.3, 2.2, 4.7], "optB88-vdW": [2.01, 2.01, -2.2, 1.5, 4.1], "RPBE": [-0.13, 0.0, 13.0, 13.1, 13.1], "log10_prefactor": 19.2}], "CH3OH*": [{"step": "CH3OH* → CH3OH(g)", "rev-vdW-DF2": [0.58, 0.58, 10.4, 11.3, 11.9], "r²SCAN+rVV10": [0.75, 0.75, 8.6, 9.8, 10.6], "optB88-vdW": [0.63, 0.63, 9.8, 10.8, 11.5], "RPBE": [0.0, 0.0, 13.0, 13.1, 13.1], "log10_prefactor": 16.4}, {"step": "CH3OH* → CH2OH* + H*", "rev-vdW-DF2": [0.05, 0.81, 5.7, 6.9, 7.7], "r²SCAN+rVV10": [0.02, 0.98, 3.8, 5.4, 6.5], "optB88-vdW": [0.19, 0.91, 4.6, 6.0, 7.0], "RPBE": [0.42, 0.93, 4.5, 5.9, 6.9], "bonds_at_the_saddle": "C–H 1.56 Å", "log10_prefactor": 14.0}, {"step": "CH3OH* → CH3O* + H*", "values": "as above"}], "(EtCp)*": [{"step": "(EtCp)* → cyclo[C(CHCH3)CHCHCHCH]* + H*", "rev-vdW-DF2": [-0.3, 0.35, 10.4, 10.8, 11.1], "r²SCAN+rVV10": [-0.27, 0.36, 10.3, 10.7, 11.0], "optB88-vdW": [-0.25, 0.43, 9.5, 10.1, 10.5], "RPBE": [0.04, 0.65, 7.2, 8.2, 8.8], "bonds_at_the_saddle": "C–H 1.45 Å", "log10_prefactor": 13.9}]}, "the_precursor_alone": {"about": "One dose and purge of the precursor on the clean face at 400 °C, in rev-vdW-DF2's simulation.", "gases_given_off_less_taken_up_per_nm2": {"H2(g)": 8.6, "Ni(EtCp)2(g)": -1.8}, "left_on_each_nm2": {"CCHCHCHC*": 4.9, "CCHCCHC*": 0.082}, "one_of_its_routes": "Ni(EtCp)2(g) → Ni(s) + 14/5 CCHCHCHC* + 24/5 H2(g)", "steps": [{"step": "Ni(EtCp)2(g) → Ni(EtCp)2*", "values": "as above"}, {"step": "Ni(EtCp)2* → Ni(cyclo[C(CHCH3)CHCHCHCH])(EtCp)* + H*", "values": "as above"}, {"step": "Ni(cyclo[C(CHCH3)CHCHCHCH])(EtCp)* → Ni(EtCp)* + cyclo[C(CHCH3)CHCHCHCH]*", "values": "as above"}, {"step": "Ni(EtCp)* → Ni* + (EtCp)*", "note": "Its top is the highest of several saddles.", "rev-vdW-DF2": [0.25, 0.63, 6.3, 7.3, 8.1], "r²SCAN+rVV10": [0.35, 0.67, 5.9, 6.9, 7.7], "optB88-vdW": [0.36, 0.71, 5.4, 6.6, 7.4], "RPBE": [0.85, 1.39, -1.8, 0.6, 2.4], "bonds_at_the_saddle": "Ni–C 2.78 Å", "log10_prefactor": 12.9}, {"step": "(EtCp)* → cyclo[C(CHCH3)CHCHCHCH]* + H*", "values": "as above"}, {"step": "cyclo[C(CHCH3)CHCHCHCH]* → cyclo[C(CHCH2)CHCHCHCH]* + H*", "times": "2", "values": "as above"}, {"step": "cyclo[C(CHCH2)CHCHCHCH]* → cyclo[C(CHCH)CHCHCHCH]* + H*", "times": "2", "values": "as above"}, {"step": "cyclo[C(CHCH)CHCHCHCH]* → cyclo[C(CHC)CHCHCHCH]* + H*", "times": "2", "values": "as above"}, {"step": "cyclo[C(CHC)CHCHCHCH]* → CHCHCHCHCCHC*", "times": "2", "values": "as above"}, {"step": "CHCHCHCHCCHC* → CCHCHCHCCHC* + H*", "times": "2", "values": "as above"}, {"step": "CCHCHCHCCHC* → CCHCHCHC* + CHC*", "times": "2", "values": "as above"}, {"step": "CHC* → CH* + C*", "times": "2/5", "rev-vdW-DF2": [0.44, 1.3, -0.6, 1.7, 3.4], "r²SCAN+rVV10": [0.66, 1.51, -2.8, -0.1, 1.8], "optB88-vdW": [0.42, 1.31, -0.7, 1.6, 3.3], "RPBE": [0.5, 1.35, -1.1, 1.3, 3.1], "bonds_at_the_saddle": "C–C 1.96 Å", "log10_prefactor": 13.2}, {"step": "CH* → C* + H*", "times": "2/5", "rev-vdW-DF2": [0.43, 1.3, 0.7, 3.0, 4.5], "r²SCAN+rVV10": [0.42, 1.27, 1.0, 3.2, 4.7], "optB88-vdW": [0.48, 1.36, 0.1, 2.5, 4.1], "RPBE": [0.58, 1.43, -0.7, 1.8, 3.5], "bonds_at_the_saddle": "C–H 1.73 Å", "log10_prefactor": 14.4}, {"step": "CHC* + C* → CCHC*", "times": "4/5", "rev-vdW-DF2": [-0.23, 1.04, 2.1, 4.0, 5.4], "r²SCAN+rVV10": [-0.21, 0.98, 2.7, 4.5, 5.8], "optB88-vdW": [-0.25, 1.03, 2.1, 4.1, 5.4], "RPBE": [-0.34, 0.99, 2.5, 4.4, 5.7], "bonds_at_the_saddle": "C–C 2.03 Å", "log10_prefactor": 13.1}, {"step": "CCHC* + CHC* → CCHCCHC*", "times": "4/5", "rev-vdW-DF2": [-0.48, 0.99, 2.5, 4.4, 5.7], "r²SCAN+rVV10": [-0.52, 1.02, 2.3, 4.2, 5.5], "optB88-vdW": [-0.52, 0.96, 2.9, 4.7, 6.0], "RPBE": [-0.51, 1.02, 2.2, 4.1, 5.5], "bonds_at_the_saddle": "C–C 2.15 Å", "log10_prefactor": 13.1}, {"step": "CCHCCHC* + H* → CCHCHCHC*", "times": "4/5", "rev-vdW-DF2": [-0.67, 0.56, 7.3, 8.4, 9.1], "r²SCAN+rVV10": [-0.57, 0.55, 7.4, 8.4, 9.2], "optB88-vdW": [-0.84, 0.58, 7.1, 8.2, 8.9], "RPBE": [-1.11, 0.56, 7.3, 8.3, 9.1], "bonds_at_the_saddle": "C–H 1.69 Å", "log10_prefactor": 13.3}, {"step": "2 H* → H2*, with no saddle by assumption", "times": "24/5", "values": "as above"}, {"step": "H2* → H2(g)", "times": "24/5", "values": "as above"}, {"step": "Ni* → Ni(s)", "values": "as above"}]}, "by_thermodynamics": {"about": "Each reactant's most favourable overall reaction by itself or with the film, whatever its rate, among the calculated solids and this network's gases, by rev-vdW-DF2's free energy at 300 °C.", "Ni(EtCp)2": {"reaction": "Ni(EtCp)2(g) → Ni(s) + 19/2 C(s) + 9/2 CH4(g)", "electronic energy, and free energy at 200, 300 and 400 °C with each gas at 1 bar, in eV": {"rev-vdW-DF2": [-5.77, -7.82, -8.19, -8.54], "r²SCAN+rVV10": [-5.61, -7.66, -8.03, -8.39], "optB88-vdW": [-5.9, -7.95, -8.33, -8.68], "RPBE": [-4.84, -6.89, -7.26, -7.62]}, "agreement": "The functionals agree on the sign at 300 °C, where they differ by up to 1.07 eV, or 13% of its mean size."}, "CH3OH": {"reaction": "CH3OH(g) → 1/4 CO2(g) + 3/4 CH4(g) + 1/2 H2O(g)", "electronic energy, and free energy at 200, 300 and 400 °C with each gas at 1 bar, in eV": {"rev-vdW-DF2": [-0.68, -0.99, -1.04, -1.09], "r²SCAN+rVV10": [-0.7, -1.01, -1.06, -1.11], "optB88-vdW": [-0.68, -0.99, -1.04, -1.1], "RPBE": [-0.78, -1.09, -1.15, -1.2]}, "agreement": "The functionals agree on the sign at 300 °C, where they differ by up to 0.11 eV, or 10% of its mean size."}}, "decomposition_in_the_gas": {"method": "Single points in Gaussian bases in our DFT code, on PBE0-D3(BJ) structures, for the single steps that a search with the learned potential OrbMol-v2 found likeliest. Saddles have transition-state theory's rates, and bonds that break without one a ceiling, from rejoining at every collision. The rates are for 10 Pa of the vapour in 100 Pa of N2, and are forward ones alone, so less is lost where the products rejoin. Surfaces, chains and routes of several steps aren't counted, and can be far faster. Against 5 measured rates of silanes' and aluminium alkyls' eliminations at high pressure, the rates were off by a mean factor of 18.1 in ωB97M-V, 19.8 in PBE0-D3(BJ) and 86.0 in r²SCAN-D4. As free-energy barriers, in ωB97M-V, 8 differences between them of over 0.2 eV (0.68 on average) were 29% off, and 100% had the right sign. So ωB97M-V missed our pass mark (tenfold, with differences under 50% off and 85% right in sign). No transition metal's rate was checked, nor the slowing at low pressure. These rates aren't in the simulation.", "Ni(EtCp)2": {"fastest_at_400_°C": "Ni(EtCp)2 → NiH(EtCp) + cyclo[C(CHCH3)CHCHCHCH]", "log10 of a ceiling on the calculated channels' forward rate per second at 200, 300 and 400 °C": {"ωB97M-V": [-12.8, -8.1, -4.6], "PBE0-D3(BJ)": [-11.4, -7.0, -3.7], "r²SCAN-D4": [-8.5, -4.0, -0.8], "ωB97M(2)": [-11.2, -6.0, -2.4]}}, "CH3OH": {"fastest_at_400_°C": "CH3OH → CH3 + OH", "log10 of a ceiling on the calculated channels' forward rate per second at 200, 300 and 400 °C": {"ωB97M-V": [-27.2, -20.1, -15.0], "PBE0-D3(BJ)": [-26.3, -19.3, -14.4], "r²SCAN-D4": [-24.5, -17.9, -13.2], "ωB97M(2)": [-27.5, -20.3, -15.2], "CCSD(T)": [-26.8, -19.7, -14.8]}}}}, "simulated_growth": {"about": "Simulated every 25 °C. Growth is the metal's atoms a nm² in the last cycle, and counts from 0.15. It's unlimited, as in chemical vapour deposition, if it's over 30 or if a dose of the precursor by itself still deposits over a quarter as much after 200 to 1,900 s of it, on the shared steps, which lack any traps or routes that this cycle's add. That deposit may then still be changing, by tenfold or more. What one reactant deposits otherwise is named at about that share, and etching is a net loss of the metal. Such rates assume an endless supply of gas. Self-limited growth needn't be saturated, since the cycle may clear the residues that stop a reactant by itself. A window is where growth is self-limited, the metal's share of the deposit is within 9 at.% of the film's, the precursor doesn't go on depositing with its residues, and no foreign solid is named. One is named only if it's favoured at the end of every dose (in unlimited growth, of the precursor's), among the elements and the incomplete set of compounds, nearly all binary, that were calculated. The face also has to hold over one atom a nm² of each of its foreign elements, even if only in whole ligands, so a solid may be favoured within a window too. Of several, the one that gains most for each of its atoms is named, though another may be more stable. Where the cycles swing, and no solid passes that test in all of them, one that passes it in over half of them is named. All four functionals put every checked deposition from a halide, a carbonyl or RuO4 too far uphill, by about half of its enthalpy's mean size, so a lack of growth, or etching, may be false even where they agree.", "doubt": "With no Hubbard U, rev-vdW-DF2 forms NiO from its elements with a static energy of -1.50 eV, 40% less in size than r²SCAN+rVV10's -2.51, so it may miss an oxide. The precursor's carbon has no sink in the model's main runs, so any that stays shuts the face, and limits the growth by assumption. A lack of deposition by the precursor alone, or a window's upper end, is therefore no sign that it's stable. In the other limit, if its carbon can also become graphite with no barrier, which may be too easy, the precursor alone first goes on depositing at 350 °C in rev-vdW-DF2. Only bare C atoms and chains become graphite, so any other fragments can jam the face, and delay that by over 100 K.", "rev-vdW-DF2": {"outcomes": {"50 to 625 °C": "no growth of Ni, with solid C favoured", "650 °C": "self-limited growth, with solid C favoured"}, "°C": [100, 150, 200, 250, 300, 350, 400], "Ni in a cycle": [0, 0, 0, 0, 0, 0, 0], "Ni from the precursor alone, with no sink for its carbon": [0, 0, 0, 0, 0, 0, 0], "Ni from the precursor alone, if its residues can form solids, and its carbon graphite, with no barrier": [0, 0, 0, 0, 0, 2.5, 3.4], "still_changing_in_the_last_cycle": "475 °C", "where_the_layer_swings_from_cycle_to_cycle_so_that_the_last_ones'_mean_is_given": "600 to 650 °C", "C left in broken ligands by its first dose": [21, 21, 20, 25, 25, 25, 25], "at_400_°C_where_the_cycles_give_no_growth": {"left_on_each_nm2": {"CCHCHCHC*": 4.8, "CCHCCHC*": 0.11}}}, "r²SCAN+rVV10": {"outcomes": {"50 to 650 °C": "no growth of Ni, with solid C favoured"}, "°C": [100, 150, 200, 250, 300, 350, 400], "Ni in a cycle": [0, 0, 0, 0, 0, 0, 0], "Ni from the precursor alone, with no sink for its carbon": [0, 0, 0, 0, 0, 0, 0], "Ni from the precursor alone, if its residues can form solids, and its carbon graphite, with no barrier": [0, 0, 0, 0, 0, 2.5, 4.6], "C left in broken ligands by its first dose": [21, 21, 21, 25, 25, 25, 24], "at_400_°C_where_the_cycles_give_no_growth": {"left_on_each_nm2": {"CCHCHCHC*": 4.6, "CCHCCHC*": 0.24}}}, "optB88-vdW": {"outcomes": {"50 to 600 °C": "no growth of Ni, with solid C favoured", "625 to 650 °C": "self-limited growth, with solid C favoured"}, "°C": [100, 150, 200, 250, 300, 350, 400], "Ni in a cycle": [0, 0, 0, 0, 0, 0, 0], "Ni from the precursor alone, with no sink for its carbon": [0, 0, 0, 0, 0, 0, 0], "Ni from the precursor alone, if its residues can form solids, and its carbon graphite, with no barrier": [0, 0, 0, 0, 0, 2.5, 2.8], "where_the_layer_swings_from_cycle_to_cycle_so_that_the_last_ones'_mean_is_given": "550 to 650 °C", "C left in broken ligands by its first dose": [21, 20, 19, 25, 25, 25, 25], "at_400_°C_where_the_cycles_give_no_growth": {"left_on_each_nm2": {"CCHCHCHC*": 4.9, "CCHCCHC*": 0.059}}}, "RPBE": {"outcomes": {"50 to 650 °C": "no growth of Ni"}, "°C": [100, 150, 200, 250, 300, 350, 400], "Ni in a cycle": [0, 0, 0, 0, 0, 0, 0], "Ni from the precursor alone, with no sink for its carbon": [0, 0, 0, 0, 0, 0, 0], "Ni from the precursor alone, if its residues can form solids, and its carbon graphite, with no barrier": [0, 0, 0, 0, 0, 0, 0], "C left in broken ligands by its first dose": [0, 0, 0, 0, 0, 0, 0], "at_400_°C_where_the_cycles_give_no_growth": {"left_on_each_nm2": {}, "most_limiting_step": "Ni(EtCp)2* → Ni(cyclo[C(CHCH3)CHCHCHCH])(EtCp)* + H*, in the dose and purge of Ni(EtCp)2. Its barrier on the bare face is 0.79 eV. Made ten times faster both ways, it raises the growth a few cycles later from 1.4e-07 to 1.5e-06, the most of 29 tried that pile up no residue. Over the last 20 of 200 more cycles the mean growth is 1.5e-06 with that haste, and 1.4e-07 without."}}, "rev-vdW-DF2, if every adsorbate crowds every other": {"50 to 650 °C": "no growth of Ni, with solid C favoured"}}, "one_simulated_cycle": {"about": "The mean of the last 40 of the 100 cycles, which swing, of rev-vdW-DF2's simulation at 650 °C, on each nm². Only the largest amounts are given.", "doses": [{"dose": "Ni(EtCp)2", "gases_given_off_less_taken_up": {"H2(g)": 0.55, "C2H2(g)": 0.46, "Ni(EtCp)2(g)": -0.19, "cyclo[C(CHCH3)CHCHCHCH](g)": 0.0077}, "left_after_its_purge": {"C2*": 3.0, "CCHCCHC*": 0.84, "CCHC*": 0.25, "C*": 0.24, "CCHC(CHC)CHC*": 0.17, "CCHCHCHC*": 0.11}}, {"dose": "CH3OH", "gases_given_off_less_taken_up": {"H2(g)": 16, "CH3OH(g)": -12, "HCHO(g)": 6.9, "CO(g)": 4.9, "C2H2(g)": 0.84}, "left_after_its_purge": {"C2*": 3.7, "CCHCCHC*": 0.49, "C*": 0.25, "CCHC*": 0.2, "CCHC(CHC)CHC*": 0.068}}]}, "simulated_window_up_to_400_°C": {"rev-vdW-DF2": "none", "r²SCAN+rVV10": "none", "optB88-vdW": "none", "RPBE": "none", "agreement": "No functional has one.", "rev-vdW-DF2, if every adsorbate crowds every other": "none"}}